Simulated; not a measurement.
{"formula": "Na2LaPrS4", "space_group": "P2/m", "property": "relaxed structure and formation energy", "method": {"name": "r²SCAN+rVV10", "program": "our DFT code"}, "notes": ["A learned potential took the relaxation's first steps, and DFT finished it. No distortion of lower symmetry was looked for, except any that an order of spins or orbitals brings, so the crystal may be unstable against one.", "The hull is built from a list of measured and predicted phases of these elements, in the same method. Most of those were relaxed by a learned potential and then loosely by DFT, which in a few left the potential's cell as it was.", "A label such as Na1 counts that element's sites, in the structure's order.", "The formation energy is relative to bcc Na, double hcp La, double hcp Pr and orthorhombic S₈.", "Our list of phases has no other structure of this formula, so none was compared.", "Pr is calculated as trivalent, with its 4f electrons held in the core, so their moment and levels are left out. Its PAW file is pslibrary's, regenerated with an added f projector that was set by agreement with VASP.", "Holding 4f in the core leaves false steps in formation energy from one lanthanide to the next. The energy above the hull mostly cancels these steps. A frozen 4f shell overstates the lanthanides' contraction. In our r²SCAN tests against measured cells, insulators' volumes were typically 2% too large with Pr or Nd and 1 to 2% too small with Dy to Tm, against 0.5% too large with Y, La or Lu.", "The gap in r²SCAN+rVV10 is usually too narrow, but the 4f levels that are left out, above all Pr's and Tb's, can really lie inside a wide gap, and make the real one narrower still."], "values": {"formation_energy_eV_per_atom": -2.098, "energy_above_hull_meV_per_atom": 0, "band_gap_eV": 2.61, "gap_is_direct": false, "least_direct_gap_eV": 2.65, "density_g_per_cm3": 3.8, "volume_Å3_per_atom": 24.81, "magnetic_order_without_4f_moments": "none", "dimensions_of_bonding": 3, "is_polar": false, "nearest_neighbours_Å": {"Pr–S": 2.87, "La–S": 2.88, "Na–S": 2.95}, "neighbours": {"Na1": "6 S (4 at 2.96 and 2 at 2.97 Å) [NaS₆ octahedron]", "Na2": "6 S at 2.95 Å [NaS₆ octahedron]", "La": "6 S (4 at 2.88 and 2 at 2.89 Å) [LaS₆ octahedron, angles 87 to 93°]", "Pr": "6 S at 2.87 Å [PrS₆ octahedron, angles 87 to 93°]", "S1": "1 Pr at 2.87 Å, 2 La at 2.88 Å and 3 Na (2 at 2.95 and 1 at 2.97 Å)", "S2": "2 Pr at 2.87 Å, 1 La at 2.89 Å and 3 Na (1 at 2.95 and 2 at 2.96 Å)"}, "lowest_mixture_of_other_formulas": [{"formula": "NaLaS2", "space_group": "R-3m", "share_of_atoms": 0.5, "formation_energy_eV_per_atom": -2.132, "structure_is_from": "the Materials Project"}, {"formula": "NaPrS2", "space_group": "R-3m", "share_of_atoms": 0.5, "formation_energy_eV_per_atom": -2.066, "structure_is_from": "the Materials Project"}], "energy_above_that_mixture_meV_per_atom": 0}, "structure": {"cell": {"a": 7.001, "b": 4.175, "c": 7.231, "beta": 110.12}, "sites": [["Na", "1a", 0, 0, 0], ["Na", "1f", 0, 0.5, 0.5], ["La", "1e", 0.5, 0.5, 0], ["Pr", "1g", 0.5, 0, 0.5], ["S", "2m", 0.2606, 0, 0.7517], ["S", "2n", 0.2608, 0.5, 0.2555]], "relaxed_in": "r²SCAN+rVV10", "before_relaxation": {"source": "a calculated one from the Alexandria database", "space_group": "P2/m", "cell": {"a": 7.101, "b": 4.199, "c": 7.273, "beta": 109.98}, "sites": [["Na", "1a", 0, 0, 0], ["Na", "1f", 0, 0.5, 0.5], ["La", "1e", 0.5, 0.5, 0], ["Pr", "1g", 0.5, 0, 0.5], ["S", "2m", 0.2656, 0, 0.7533], ["S", "2n", 0.2655, 0.5, 0.2568]]}}, "notes_on_the_results": {"notes": ["Through its 6 S, Na1 shares edges with 6 Na, 4 La and 2 Pr, and corners with 6 Pr. Through its 6 S, Na2 shares edges with 6 Na, 2 La and 4 Pr, and corners with 6 La. Through its 6 S, La shares edges with 6 Na, 2 La and 4 Pr, and corners with 6 Na. Through its 6 S, Pr shares edges with 6 Na, 4 La and 2 Pr, and corners with 6 Na.", "No moments survive from a start with parallel spins.", "The band gap is indirect, from a point near k = (0.04, 0.07, −0.17) to the zone-boundary point k = (0.5, 0.5, −0.5). The least direct gap lies at Γ. Here k is in the reciprocal axes of the conventional cell."], "on_the_method": {"known_error": "On compounds with a large volume per atom in our tests, it missed measured formation enthalpies by 0.06 eV per atom and volumes by 1.7% on average. Its competing phases and elements may have used any of our builds. Put on one zero, their energies agreed within 0.13 meV per atom in nine of ten, but about one magnetic run in fifty ended in another state."}}, "run_times": {"relaxation_and_ground_state": ["The learned potential PET-OMat, first guess at the structure, which DFT may not use (8 atoms): 6 s on 4 vCPUs (AMD EPYC).", "Our DFT code, r²SCAN+rVV10 single point, 2 runs (8 atoms): 9 s (54 k-points, spin-polarised) and 12 s (200 k-points) on 4 vCPUs (Intel Xeon).", "Our DFT code, r²SCAN+rVV10 relaxation (8 atoms, 54 k-points, 5 steps): 13 s on 4 vCPUs (AMD EPYC).", "Our DFT code, r²SCAN+rVV10 single point with band energies (8 atoms, 48 k-points, bands at 115 k-points): 7 s on 16 vCPUs (Intel Xeon).", "Our DFT code, r²SCAN+rVV10 single point with band energies (8 atoms, 48 k-points, bands at 35 k-points): 7 s on 4 vCPUs (Intel Xeon).", "Together these used 5.0 vCPU-minutes."]}}